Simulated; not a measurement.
{"formula": "TlInF2", "space_group": "P4mm", "property": "refractive index and optical absorption", "method": {"name": "r²SCAN+rVV10 by independent particles, moved to HSE06's gap, without excitons, local fields, phonons or spin–orbit coupling", "program": "dft", "known_error": "In our tests on 54 crystals with direct gaps over 1.2 eV, it missed the refractive index measured below the gap by 3% on average, while Abbe numbers were about a quarter too high, and absorption near the edge was often only half the measured."}, "notes": ["Local fields would lower the index and the absorption most for light polarised perpendicular to its layers. In our tests on four layered semiconductors, that index less the one within the layers was 0.2 to 0.6 too high, so a large birefringence may be half the real one, and a small one many times too small or of the wrong sign. If p, d or f levels of Tl form a band edge, spin–orbit coupling mixes them, which can shrink the spread between polarisations.", "The onsets share the error of HSE06's gap. In our tests on ten halides of Tl or Pb, HSE06 without spin–orbit coupling missed the measured gap by 0.3 eV on average, either way.", "In our tests on five halides of Tl or Pb, HSE06's gap with the coupling was 0.4 to 1.0 eV narrower than the measured one.", "The remaining notes are on the crystal's structure and ground state.", "Without spin–orbit coupling, the gap in r²SCAN+rVV10 of a halide of Tl or Pb is typically about 10% too narrow.", "With spin–orbit coupling a gap in r²SCAN+rVV10 is usually too narrow, so it needn't be nearer the real one than the gap without."], "caution": "Some of these results are doubtful; see the notes after them.", "values": {"refractive_index_at_long_wavelengths": 2.54, "electronic_permittivity": 6.48, "refractive_index_at_589_nm": 2.92, "refractive_index_at_589_nm_by_polarisation": {"across c": 3.13, "along c": 2.45}, "birefringence_at_long_wavelengths": 0.426, "birefringence_at_589_nm": 0.68, "abbe_number": null, "onset_of_direct_absorption_at_1_per_μm_eV": 1.57, "onset_above_band_gap_eV": 0.76, "onset_of_direct_absorption_at_10_per_μm_eV": 2.45, "direct_absorption_at_589_nm_per_μm": 6.8, "efficiency_of_an_ideal_solar_cell_0.5_μm_thick_by_direct_absorption_percent": 12.2}, "structure": {"cell": {"a": 3.962, "c": 5.141}, "sites": [["Tl", "1a", 0, 0, 0], ["In", "1b", 0.5, 0.5, 0.4302], ["F", "2c", 0.5, 0, 0.6601]], "relaxed_in": "r²SCAN+rVV10", "starting_structure": "a calculated one from the Alexandria database"}, "ground_state": {"method": "r²SCAN+rVV10", "program": "dft", "energy_above_hull_meV_per_atom": 44, "magnetic_order": "none"}, "notes_on_the_results": {"notes": ["Every transition is moved up by 0.25 eV, which makes the least direct gap 1.56 eV, as in HSE06. The band gap in HSE06 is 0.81 eV, and without phonons nothing is absorbed between the two.", "The transition across r²SCAN+rVV10's least direct gap, at M, is allowed: its Kane energy 2|p|²/m is 6.07 eV, as a mean over polarisations (9.1 across c and 0.00 along c). That is summed over the 2 transitions within about 0.03 eV of the lowest.", "Some polarisation reaches 1 per μm at 1.56 eV, and at 2.91 eV all of them do, a spread of 1.35 eV. By axis, it is first reached at 1.56 eV across c and 2.91 eV along c.", "Up to 9 eV, the mean ε₂, smoothed by 0.1 eV, has peaks of 15 at 3.6 eV, 5.5 at 5.5 eV and 2.7 at 8.1 eV.", "Light of 589 nm lies above the direct gap, so the index there is the real part of a complex one, which we haven't tested and which can change fast with the wavelength. The mean index rises by 0.1276 from 656 to 486 nm, for an Abbe number of 15.1, which doesn't count, since the crystal absorbs at or near those wavelengths.", "Sunlight (AM1.5G) offers 54.0 mA/cm² above the band gap of 0.81 eV, of which a film 500 nm thick on a mirror, with no reflection at its front, absorbs 26.2 by direct transitions. With only the radiative loss of a perfect absorber with that gap, a film's efficiency would be 12.2%. With so indirect a gap a real film also absorbs with a phonon's help, as silicon does, and could be far more efficient.", "Spin–orbit coupling, which is left out, narrows the least direct gap by 0.34 eV, and may move the onsets by as much. The absorption at 589 nm could then be much stronger. A solar cell's efficiency could be far from this one."]}, "run_times": {"this_property": ["HSE06 single point (4 atoms, 216 k-points): 14 s on 16 vCPUs (Intel Xeon).", "r²SCAN+rVV10 single point with independent-particle optics (4 atoms, 392 k-points, 196-point k-mesh for the optics, 37 bands, k·p interpolation between the k-points): 19 s on 4 vCPUs (Intel Xeon).", "r²SCAN+rVV10 single point with independent-particle optics (4 atoms, 392 k-points, 1 k-point for the optics, 7 empty bands): 12 s on 4 vCPUs (Intel Xeon).", "Together these used 5.8 vCPU-minutes."]}}